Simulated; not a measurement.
{"formula": "C19H15BiO4S", "space_group": "P-1", "property": "electric field gradients and quadrupole couplings", "method": {"name": "r²SCAN+rVV10", "program": "dft", "known_error": "In our tests on 74 crystals, 83 quadrupole couplings of various elements lay typically 10% from the measured ones, and within 25% four times in five, though small ones can be far off."}, "notes": ["The gradients are for atoms at rest. Vzz is the tensor's principal value of largest size. A coupling is the size of eQVzz/h, for the isotope's tabulated quadrupole moment Q (Stone, IAEA, INDC(NDS)-0833, 2021, and for Bi arXiv:2503.19488). A site's number counts its element's sites in the structure's order. The gradients are calculated with harder PAW data than usual, which can change the gradients at elements other than Bi by about a tenth.", "Spin–orbit coupling is left out, which can move the gradients at and beside Bi. In our tests it moved some heavy elements' by next to nothing, and Bi's in Bi₂Se₃ by over half.", "Our tests had no ²H. Where water or a CH₃, NH₃ or NH₄ group turns, a measured coupling is an average, and can be far smaller.", "The remaining notes are on the crystal's structure and ground state.", "In a crystal of molecules, the gap in r²SCAN+rVV10 was typically 35 to 45% narrower than by G₀W₀ in our tests."], "caution": "Some of these results are doubtful; see the notes after them.", "structure": {"cell": {"a": 8.464, "b": 10.389, "c": 11.261, "alpha": 96.86, "beta": 109.83, "gamma": 110.26}, "sites": [["H", "2i", 0.0313, 0.36, 0.0544], ["H", "2i", 0.0626, 0.9023, 0.7114], ["H", "2i", 0.0631, 0.1454, 0.0006], ["H", "2i", 0.0934, 0.6322, 0.8466], ["H", "2i", 0.1333, 0.8003, 0.9405], ["H", "2i", 0.226, 0.9033, 0.3269], ["H", "2i", 0.2299, 0.6433, 0.1114], ["H", "2i", 0.2741, 0.0386, -0.0203], ["H", "2i", 0.2898, 0.3209, 0.9585], ["H", "2i", 0.3142, 0.1116, 0.7113], ["H", "2i", 0.3599, 0.5935, 0.3203], ["H", "2i", 0.3976, 0.1153, 0.5218], ["H", "2i", 0.4038, 0.6872, 0.9687], ["H", "2i", 0.3984, 0.7949, 0.6052], ["H", "2i", 0.4561, 0.9331, 0.8222], ["C", "2i", 0.001, 0.7804, 0.5206], ["C", "2i", 0.0302, 0.6926, 0.8837], ["C", "2i", 0.0527, 0.7864, 0.4154], ["C", "2i", 0.0979, 0.9003, 0.6273], ["C", "2i", 0.1809, 0.1587, 0.0869], ["C", "2i", 0.1924, 0.904, 0.4118], ["C", "2i", 0.2155, 0.2377, 0.2081], ["C", "2i", 0.2399, 0.0193, 0.6271], ["C", "2i", 0.288, 0.0215, 0.5207], ["C", "2i", 0.2989, 0.3706, 0.7802], ["C", "2i", 0.2996, 0.097, 0.0756], ["C", "2i", 0.3677, 0.2552, 0.3218], ["C", "2i", 0.3676, 0.3397, 0.8986], ["C", "2i", 0.3632, 0.6387, 0.1404], ["C", "2i", 0.3916, 0.397, 0.6983], ["C", "2i", 0.4369, 0.6089, 0.2595], ["C", "2i", 0.4507, 0.114, 0.1857], ["C", "2i", 0.4601, 0.664, 0.0613], ["C", "2i", 0.4842, 0.1922, 0.308], ["Bi", "2i", 0.2383, 0.4278, 0.4991], ["O", "2i", -0.0006, 0.6463, 0.1821], ["O", "2i", 0.0903, 0.4874, 0.663], ["O", "2i", 0.1096, 0.3042, 0.2292], ["O", "2i", 0.4034, 0.3317, 0.4391], ["S", "2i", 0.0753, 0.3656, 0.7199]], "relaxed_in": "r²SCAN+rVV10", "starting_structure": "a measured one from the Crystallography Open Database"}, "values": {"sites": {"H1": {"Vzz_1e21_V_per_m2": 2.56, "asymmetry": 0.1, "isotope": "2H", "quadrupole_coupling_size_MHz": 0.177, "highest_NQR_line_MHz": 0.137}, "H2": {"Vzz_1e21_V_per_m2": 2.78, "asymmetry": 0.06, "isotope": "2H", "quadrupole_coupling_size_MHz": 0.192, "highest_NQR_line_MHz": 0.147}, "H3": {"Vzz_1e21_V_per_m2": 2.8, "asymmetry": 0.09, "isotope": "2H", "quadrupole_coupling_size_MHz": 0.193, "highest_NQR_line_MHz": 0.149}, "H4": {"Vzz_1e21_V_per_m2": 2.69, "asymmetry": 0.1, "isotope": "2H", "quadrupole_coupling_size_MHz": 0.186, "highest_NQR_line_MHz": 0.144}, "H5": {"Vzz_1e21_V_per_m2": 2.59, "asymmetry": 0.09, "isotope": "2H", "quadrupole_coupling_size_MHz": 0.179, "highest_NQR_line_MHz": 0.139}, "H6": {"Vzz_1e21_V_per_m2": 2.73, "asymmetry": 0.05, "isotope": "2H", "quadrupole_coupling_size_MHz": 0.189, "highest_NQR_line_MHz": 0.144}, "H7": {"Vzz_1e21_V_per_m2": 2.75, "asymmetry": 0.05, "isotope": "2H", "quadrupole_coupling_size_MHz": 0.19, "highest_NQR_line_MHz": 0.145}, "H8": {"Vzz_1e21_V_per_m2": 2.85, "asymmetry": 0.08, "isotope": "2H", "quadrupole_coupling_size_MHz": 0.197, "highest_NQR_line_MHz": 0.151}, "H9": {"Vzz_1e21_V_per_m2": 2.75, "asymmetry": 0.05, "isotope": "2H", "quadrupole_coupling_size_MHz": 0.19, "highest_NQR_line_MHz": 0.145}, "H10": {"Vzz_1e21_V_per_m2": 2.76, "asymmetry": 0.05, "isotope": "2H", "quadrupole_coupling_size_MHz": 0.191, "highest_NQR_line_MHz": 0.145}, "H11": {"Vzz_1e21_V_per_m2": 2.8, "asymmetry": 0.06, "isotope": "2H", "quadrupole_coupling_size_MHz": 0.194, "highest_NQR_line_MHz": 0.148}, "H12": {"Vzz_1e21_V_per_m2": 2.76, "asymmetry": 0.06, "isotope": "2H", "quadrupole_coupling_size_MHz": 0.19, "highest_NQR_line_MHz": 0.146}, "H13": {"Vzz_1e21_V_per_m2": 2.77, "asymmetry": 0.06, "isotope": "2H", "quadrupole_coupling_size_MHz": 0.192, "highest_NQR_line_MHz": 0.146}, "H14": {"Vzz_1e21_V_per_m2": 2.79, "asymmetry": 0.07, "isotope": "2H", "quadrupole_coupling_size_MHz": 0.193, "highest_NQR_line_MHz": 0.148}, "H15": {"Vzz_1e21_V_per_m2": 2.84, "asymmetry": 0.07, "isotope": "2H", "quadrupole_coupling_size_MHz": 0.196, "highest_NQR_line_MHz": 0.15}, "C1": {"Vzz_1e21_V_per_m2": 3.83, "asymmetry": 0.15}, "C2": {"Vzz_1e21_V_per_m2": 4.95, "asymmetry": 0.14}, "C3": {"Vzz_1e21_V_per_m2": -2.65, "asymmetry": 0.27}, "C4": {"Vzz_1e21_V_per_m2": 3.63, "asymmetry": 0.03}, "C5": {"Vzz_1e21_V_per_m2": 2.62, "asymmetry": 0.22}, "C6": {"Vzz_1e21_V_per_m2": 3.73, "asymmetry": 0.2}, "C7": {"Vzz_1e21_V_per_m2": -3.59, "asymmetry": 0.41}, "C8": {"Vzz_1e21_V_per_m2": 4.11, "asymmetry": 0.08}, "C9": {"Vzz_1e21_V_per_m2": 3.84, "asymmetry": 0.07}, "C10": {"Vzz_1e21_V_per_m2": -2.7, "asymmetry": 0.29}, "C11": {"Vzz_1e21_V_per_m2": 2.67, "asymmetry": 0.32}, "C12": {"Vzz_1e21_V_per_m2": -3.22, "asymmetry": 0.32}, "C13": {"Vzz_1e21_V_per_m2": 3.88, "asymmetry": 0.18}, "C14": {"Vzz_1e21_V_per_m2": 4.16, "asymmetry": 0.04}, "C15": {"Vzz_1e21_V_per_m2": 3.96, "asymmetry": 0.11}, "C16": {"Vzz_1e21_V_per_m2": 3.67, "asymmetry": 0.01}, "C17": {"Vzz_1e21_V_per_m2": 3.21, "asymmetry": 0.19}, "C18": {"Vzz_1e21_V_per_m2": 3.63, "asymmetry": 0.11}, "C19": {"Vzz_1e21_V_per_m2": 2.57, "asymmetry": 0.28}, "Bi": {"Vzz_1e21_V_per_m2": 103, "asymmetry": 0.71, "Vzz_axis": "at 17° to its shortest bond (to O)", "isotope": "209Bi", "quadrupole_coupling_size_MHz": 1047, "highest_NQR_line_MHz": 167}, "O1": {"Vzz_1e21_V_per_m2": 12.0, "asymmetry": 0.18, "isotope": "17O", "quadrupole_coupling_size_MHz": 7.4, "highest_NQR_line_MHz": 2.21}, "O2": {"Vzz_1e21_V_per_m2": 12.2, "asymmetry": 0.45, "isotope": "17O", "quadrupole_coupling_size_MHz": 7.56, "highest_NQR_line_MHz": 2.19}, "O3": {"Vzz_1e21_V_per_m2": 16.9, "asymmetry": 0.85, "isotope": "17O", "quadrupole_coupling_size_MHz": 10.5, "highest_NQR_line_MHz": 2.84}, "O4": {"Vzz_1e21_V_per_m2": 13.8, "asymmetry": 0.25, "isotope": "17O", "quadrupole_coupling_size_MHz": 8.53, "highest_NQR_line_MHz": 2.53}, "S": {"Vzz_1e21_V_per_m2": -2.63, "asymmetry": 0.79, "isotope": "33S", "quadrupole_coupling_size_MHz": 4.41, "highest_NQR_line_MHz": 2.42}}}, "ground_state": {"method": "r²SCAN+rVV10", "program": "dft", "energy_above_hull_meV_per_atom": 280, "magnetic_order": "none"}, "notes_on_the_results": {"notes": ["By Löwdin's projections, Bi's p orbital along the axis of Vzz holds 0.45 electrons, and the two across it 0.81 each on average. These counts move charge from anions to cations, so they compare only between sites with like neighbours, and to about 0.03 electron. In our tests such counts followed large changes of a gradient, but not always those of about 10%.", "Where the asymmetry is near 1, Vzz's sign and axis say little.", "The remaining notes are on the crystal's structure and ground state.", "Its volume ends 6% smaller than in the measured structure from which it began. The calculation leaves out thermal and zero-point expansion."]}, "run_times": {"this_property": ["r²SCAN+rVV10 single point with electric field gradients (80 atoms, 60 k-points, 800 eV cutoff): 2.8 min on 16 vCPUs (Intel Xeon).", "r²SCAN+rVV10 single point (80 atoms, 60 k-points): 52 s on 16 vCPUs (AMD EPYC).", "Together these used 58 vCPU-minutes."]}}